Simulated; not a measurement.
{"formula": "SnF4", "space_group": "Ccce", "property": "Bader charges", "method": {"name": "r²SCAN+rVV10, with Bader's analysis of the density", "program": "our DFT code", "known_error": "In our tests on over 100 crystals, our DFT code's and VASP's mean charges of an element differed by 0.01 e in the median, and by about 0.3 e at most, in perchlorates, where our DFT code's match a calculation with all the electrons."}, "notes": ["A Bader charge is not an oxidation state: in a salt it's usually smaller, and in an alloy it also counts how the atoms share the space.", "Our own script averages the atoms' charges, and gives any maximum of the density on a bond between two like atoms of a non-metal or metalloid to those atoms.", "The values leave out spin–orbit coupling.", "The remaining notes are on the crystal's structure and ground state.", "The gap of a halide in r²SCAN+rVV10 is typically 25 to 35% too narrow, by our tests."], "values": {"mean_charges_e": {"Sn": 2.86, "F": -0.71}, "mean_basin_volumes_Å3": {"Sn": 9.0, "F": 12.2}}, "structure": {"origin_choice": 2, "cell": {"a": 4.89, "b": 9.775, "c": 4.853}, "sites": [["Sn", "4a", 0, 0.25, 0.25], ["F", "16i", 0.183, 0.1378, 0.5613]], "relaxed_in": "r²SCAN+rVV10", "starting_structure": "a calculated one from the Open Quantum Materials Database"}, "ground_state": {"method": "r²SCAN+rVV10", "program": "our DFT code", "energy_above_hull_meV_per_atom": 54, "magnetic_order": "none"}, "notes_on_the_results": {"notes": ["The remaining notes are on the crystal's structure and ground state.", "The crystal's relaxation began in space group P2/c with 10 atoms in the primitive cell, and ended within 0.03 Å of the higher symmetry of space group Ccce.", "The crystal lies 54 meV per atom above another structure of this formula, a measured one (COD 1528582) in space group I4/mmm."]}, "run_times": {"this_property": ["Our DFT code, r²SCAN+rVV10 single point with Bader charges (10 atoms, 336 k-points): 27 s on 4 vCPUs (Intel Xeon)."]}}